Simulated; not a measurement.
{"formula": "Bi2Mo3O12", "space_group": "P2_1/c", "property": "the electronic and static permittivities, Born charges and optical vibrations at Γ", "method": {"name": "the dielectric response, starting from the crystal as relaxed in r²SCAN+D3", "program": "our DFT code", "run_in": "r²SCAN+D3", "as_run": ["Our DFT code calculated the response to a field and the vibrations at Γ by perturbation theory in r²SCAN+D3, for the relaxed crystal."], "by_quantity": ["birefringence: r²SCAN+D3, of the electrons alone, at long wavelengths; in size", "refractive index: r²SCAN+D3, of the electrons alone, at long wavelengths"], "in_general": "Perturbation theory gives the electronic permittivity and, except in most magnets, the Born charges. Where it can't take the ground state's functional, another stands in. Harmonic vibrations give the ions' part. Against measurements, r²SCAN's electronic permittivity was typically 5% off (HSE06's 2%), at worst 31% high or 66% low, and the top frequency 3%. Across 120 crystals, r²SCAN's static permittivity was typically 4% off below 20, and 21% above. Our DFT code gives the electrons' response and force constants. A repeat uses VASP. Our own scripts take slopes where runs give only forces or Berry phases, impose symmetry and sum rules, find the modes, and apply Gonze and Lee's formulas."}, "notes": ["Our DFT code calculated the response to a field and the vibrations at Γ by perturbation theory in r²SCAN+D3, for the relaxed crystal."], "caution": "Some of these results are doubtful; see the notes after them.", "structure": {"cell": {"a": 7.684, "b": 11.409, "c": 11.869, "beta": 114.92}, "sites": [["Bi", "4e", 0.0928, 0.1288, 0.421], ["Bi", "4e", 0.2643, 0.6336, 0.7589], ["Mo", "4e", 0.0427, 0.6141, 0.4186], ["Mo", "4e", 0.2599, 0.1311, 0.7995], ["Mo", "4e", 0.4236, 0.6499, 0.1076], ["O", "4e", 0.0452, 0.2082, 0.8001], ["O", "4e", 0.0612, 0.0528, 0.2404], ["O", "4e", 0.1309, 0.2108, 0.0806], ["O", "4e", 0.135, 0.5497, 0.5781], ["O", "4e", 0.155, 0.0564, 0.6578], ["O", "4e", 0.2213, 0.6959, 0.1493], ["O", "4e", 0.2317, 0.7054, 0.4325], ["O", "4e", 0.2941, 0.5587, 0.9787], ["O", "4e", 0.3065, 0.0279, 0.9116], ["O", "4e", 0.3785, 0.2067, 0.4308], ["O", "4e", 0.4554, 0.0502, 0.278], ["O", "4e", 0.4869, 0.1855, 0.7956]], "relaxed_in": "r²SCAN+D3", "starting_structure": "a calculated one from the Materials Project"}, "values": {"electronic_permittivity": 5.17, "static_permittivity": 25.5, "refractive_index": 2.274, "birefringence": 0.151, "lowest_optical_vibration_at_Γ_in_cm⁻¹": 40, "highest_vibration_at_Γ_without_the_longitudinal_shift_in_cm⁻¹": 986, "highest_vibration_at_Γ_with_the_longitudinal_shift_in_cm⁻¹": 986}, "notes_on_the_results": {"notes": ["Electronic permittivity ε∞, with the ions held: 4.89 along b, and from 5.04 to 5.58 in the plane of a and c, with a mean of 5.17. Well below the gap and above the vibrations, the mean gives a refractive index of 2.274, and the birefringence is 0.151.", "Born charges in e, as means over directions, with their range over an element's sites: Bi +5.28 to +5.56, Mo +5.16 to +6.05, O −2.90 to −1.33.", "Static permittivity, with the ions free and the cell held: 21.0 along b, and from 18.7 to 36.8 in the plane of a and c, with a mean of 25.5. Of the 20.3 that the ions add to the mean, 4.22 comes from the vibration at 96 cm⁻¹ (kinetic energy 38% O, 35% Mo and 28% Bi). The lowest vibration that adds 0.1 or more is at 40 cm⁻¹ (58% Bi, 24% Mo and 18% O), and adds 0.22. The polar vibrations' mean frequency, weighted by what each adds and taken over inverse squares, is 103 cm⁻¹.", "Optical vibrations at Γ, without the longitudinal shift, run from 40 to 986 cm⁻¹, and number 201. The lowest one's kinetic energy is 64% Bi, 20% Mo and 16% O, and the highest one's 87% O and 13% Mo. With the field that a long polar wave brings, the polar vibrations reach 983 cm⁻¹ at most, so the highest frequency is still the 986 of one that isn't polar."], "on_the_method": {"caveats": ["D3's coefficients change steeply with this crystal's size, which may have given it a false cell, energy, modulus or magnetic order."]}}, "run_times": {"this_calculation": ["Our DFT code, r²SCAN+D3 DFPT Γ-point phonons, permittivity and Born charges with their ground state (68 atoms, 20 k-points, 72-point k-mesh for the field's response in a reduced basis): 2.4 h on 32 vCPUs (AMD EPYC)."]}}